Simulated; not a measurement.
{"formula": "TiTa3N4", "space_group": "Pm-3m", "property": "Raman spectrum", "method": {"name": "harmonic modes at Γ, from force constants by perturbation theory in r²SCAN", "program": "The DFT code, with our own scripts for the modes and their symmetries", "known_error": "In our tests on 8 metals, half of 23 measured Raman lines were met within 2.1%, but three were 13 to 15% off; none of those crystals had an imaginary mode at Γ."}, "notes": ["The k-points can move a metal's low modes far: in our tests a denser mesh raised one by half in one metal, and made a large imaginary one real in another.", "The values leave out spin–orbit coupling."], "caution": "Some of these results are doubtful; see the notes after them.", "structure": {"cell": {"a": 4.361}, "sites": [["Ti", "1a", 0, 0, 0], ["Ta", "3c", 0, 0.5, 0.5], ["N", "1b", 0.5, 0.5, 0.5], ["N", "3d", 0.5, 0, 0]], "relaxed_in": "r²SCAN", "starting_structure": "an ordered model of a disordered alloy, made by putting other elements into a structure from the Materials Project or the Crystallography Open Database and relaxing it with the learned potential PET-OMat"}, "values": {"lines_allowed_by_symmetry": 0, "strongest_line_cm-1": null, "strongest_line_percent_of_area": null, "strongest_line_efficiency_1e-9_per_cm_per_sr": null, "total_efficiency_1e-9_per_cm_per_sr": null, "lines": [], "optical_modes_by_where_symmetry_allows_them": {"infrared": "5T1u", "neither Raman nor infrared": "2T2u"}}, "ground_state": {"method": "r²SCAN", "program": "dft", "energy_above_hull_meV_per_atom": 265, "magnetic_order": "none"}, "notes_on_the_results": {"notes": ["There is no first-order Raman line. Weaker scattering by pairs of phonons isn't calculated.", "No strongest line or area counts as a value, since the structure is unstable as calculated.", "An imaginary frequency means that in r²SCAN the crystal would distort along that vibration. Moving the atoms along the vibration at 194i cm⁻¹ would lower the space group to P4mm, R3m or Amm2, or further, depending on how its components are combined.", "An imaginary mode, T1u at 194i cm⁻¹, isn't Raman-active, and so isn't among the lines.", "Its harmonic spectrum, by frozen waves, has a mode of 203i cm⁻¹ at Γ, so the crystal may distort at 0 K, and all of this is for the undistorted structure."]}, "run_times": {"this_property": ["r²SCAN DFPT Γ-point phonons with their ground state (8 atoms, 1,024 k-points): 1.9 min on 16 vCPUs (AMD EPYC)."]}}